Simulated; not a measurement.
{"formula": "C12H9Br2NO2S", "space_group": "P-1", "property": "spin–orbit splittings at the band edges", "method": {"name": "r²SCAN with spin–orbit coupling", "program": "dft", "known_error": "In our tests on 11 semiconductors with no atom heavier than tellurium, r²SCAN's split-off energies were typically 5% under the measured ones (in Carrier and Wei, arXiv:cond-mat/0403409), while its gaps are usually too narrow, and its spin splittings have had only one test against measurement (Sakano et al., arXiv:1205.3005)."}, "notes": ["The bands, and so the gap, were made self-consistent with spin–orbit coupling, with no atom moved.", "The crystal has an inversion, which with time reversal keeps every level twofold, so no band's spins are split.", "The remaining notes are on the crystal's structure and ground state.", "In a crystal of molecules, the gap in r²SCAN+rVV10 was typically 35 to 45% narrower than by G₀W₀ in our tests."], "structure": {"cell": {"a": 7.776, "b": 8.35, "c": 10.303, "alpha": 78.63, "beta": 84.92, "gamma": 72.6}, "sites": [["C", "2i", 0.0389, 0.3763, 0.1688], ["C", "2i", 0.0826, 0.7714, 0.0122], ["C", "2i", 0.0998, 0.1798, 0.0132], ["C", "2i", 0.1432, 0.5766, 0.8576], ["C", "2i", 0.1584, 0.2556, 0.1028], ["C", "2i", 0.2034, 0.6494, 0.9483], ["C", "2i", 0.189, 0.9211, 0.6061], ["C", "2i", 0.2135, 0.0785, 0.5522], ["C", "2i", 0.249, 0.7923, 0.5314], ["C", "2i", 0.2966, 0.1105, 0.4297], ["C", "2i", 0.3283, 0.8225, 0.4064], ["C", "2i", 0.3542, 0.9819, 0.353], ["H", "2i", 0.0899, 0.4349, 0.2359], ["H", "2i", 0.1306, 0.8252, 0.0842], ["H", "2i", 0.1253, 0.898, 0.7028], ["H", "2i", 0.1963, 0.0878, 0.962], ["H", "2i", 0.2385, 0.4805, 0.8094], ["H", "2i", 0.232, 0.6674, 0.5697], ["H", "2i", 0.3203, 0.2328, 0.3941], ["H", "2i", 0.3448, 0.6102, 0.9704], ["H", "2i", 0.5313, 0.0864, 0.825], ["O", "2i", 0.4228, 0.3206, 0.1985], ["O", "2i", 0.4896, 0.1699, 0.0075], ["N", "2i", 0.439, 0.0103, 0.2279], ["S", "2i", 0.3905, 0.1995, 0.1294], ["Br", "2i", 0.1304, 0.2596, 0.6493], ["Br", "2i", 0.3985, 0.6414, 0.3093]], "relaxed_in": "r²SCAN+rVV10", "starting_structure": "a measured one from the Crystallography Open Database"}, "values": {"r²SCAN_gap_without_the_coupling_eV": 3.46, "r²SCAN_gap_with_the_coupling_eV": 3.45, "valence_top_at": "Γ", "conduction_bottom_at": "Γ", "valence_spin_splitting_meV": 0, "valence_spin_splitting_coefficient_α_eV_Å": 0, "conduction_spin_splitting_meV": 0, "conduction_spin_splitting_coefficient_α_eV_Å": 0}, "ground_state": {"method": "r²SCAN+rVV10", "program": "dft", "energy_above_hull_meV_per_atom": 306, "magnetic_order": "none"}, "notes_on_the_results": {"notes": ["Without the coupling, neither edge is a threefold level that lies clear of the other bands, so no split-off energy is given.", "The remaining notes are on the crystal's structure and ground state.", "Its volume ends 7% smaller than in the measured structure from which it began. The calculation leaves out thermal and zero-point expansion."]}, "run_times": {"this_property": ["r²SCAN single point, 2 runs (54 atoms): 10 s (18 k-points) and 43 s (75 k-points) on 16 vCPUs (Intel Xeon).", "r²SCAN single point with band energies, 2 runs (54 atoms, 18 k-points): 13 s (bands at 7 k-points) and 74 s (bands at 94 k-points) on 16 vCPUs (Intel Xeon).", "r²SCAN+SOC single point with band energies (54 atoms, 18 k-points, with a search for the band edges over many further k-points): 49 s on 16 vCPUs (Intel Xeon).", "Together these used 50 vCPU-minutes."]}}